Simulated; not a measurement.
{"formula": "Y5SnS4", "space_group": "I4/m", "property": "plasma frequency and Fermi velocity", "method": {"name": "r²SCAN", "program": "The DFT code and BoltzTraP2 26.3.1", "known_error": "In our tests on 28 metals, its plasma frequencies missed the measured ones by 13% in the median and were mostly too high, most of all in the magnets Fe and FeSn, at 1.7 and 2.6 times the measured."}, "notes": ["BoltzTraP2 interpolated the bands from 352 irreducible k-points. The sums over the Fermi surface are at 300 K, without spin–orbit coupling. The plasma frequency is Drude's, unscreened. All electrons are taken to have one mean free path λ, which isn't calculated. Correlations that make electrons heavier are left out."], "structure": {"cell": {"a": 8.984, "c": 5.707}, "sites": [["Y", "2a", 0, 0, 0], ["Y", "8h", 0.1899, 0.396, 0], ["Sn", "2b", 0, 0, 0.5], ["S", "8h", 0.1033, 0.6985, 0]], "relaxed_in": "r²SCAN", "starting_structure": "a calculated one from the Alexandria database"}, "values": {"plasma_frequency_eV": 4.38, "rms_fermi_velocity_1e5_m_per_s": 6.96, "resistivity_times_mean_free_path_1e-16_ohm_m2": 18.7, "lowest_plasma_frequency_eV": 4.17, "highest_plasma_frequency_eV": 4.78, "resistivity_times_mean_free_path_along_best_axis_1e-16_ohm_m2": 15.5, "resistivity_times_mean_free_path_along_worst_axis_1e-16_ohm_m2": 20.8}, "ground_state": {"method": "r²SCAN", "program": "dft", "energy_above_hull_meV_per_atom": 49, "magnetic_order": "none"}, "notes_on_the_results": {"notes": ["The plasma frequency is 4.17 eV in the ab plane and 4.78 along c, with a root mean square of 4.38. On their own k-mesh, these sums have 0.35 states per eV and atom at the Fermi level.", "The resistivity times λ is 20.8 × 10⁻¹⁶ Ω m² in the ab plane and 15.5 along c, with a harmonic mean of 18.7."]}, "run_times": {"this_property": ["r²SCAN single point with band energies (10 atoms, 180 k-points, bands at 50 k-points): 18 s on 4 vCPUs (Intel Xeon).", "r²SCAN single point with band energies, 4 runs (10 atoms, 180 k-points): from 10 s to 21 s (both of those: bands at 320 k-points) on 16 vCPUs, summing to 57 s.", "BoltzTraP2, band interpolation and Boltzmann transport, 3 runs (10 atoms, 5 bands): from 4 s (50 irreducible k-points) to 6 s (352 irreducible k-points) on 4 vCPUs (AMD EPYC), summing to 15 s.", "Together these used 17 vCPU-minutes."]}}